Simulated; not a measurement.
{"formula": "YAgO2", "space_group": "P6_3/mmc", "property": "electric field gradients and quadrupole couplings", "method": {"name": "r²SCAN", "program": "dft", "known_error": "In our tests on 74 crystals, 83 quadrupole couplings of various elements lay typically 10% from the measured ones, and within 25% four times in five, though small ones can be far off."}, "notes": ["The gradients are for atoms at rest. Vzz is the tensor's principal value of largest size. A coupling is the size of eQVzz/h, for the isotope's tabulated quadrupole moment Q (Stone, IAEA, INDC(NDS)-0833, 2021).", "The remaining notes are on the crystal's structure and ground state.", "r²SCAN puts Cu's and Ag's filled d levels too high, so such a compound's gap is typically 0.8 to 1.5 eV too narrow, and can close."], "values": {"sites": {"Ag": {"Vzz_1e21_V_per_m2": -20.8, "asymmetry": 0.0}, "Y": {"Vzz_1e21_V_per_m2": 11.5, "asymmetry": 0.0}, "O": {"Vzz_1e21_V_per_m2": 6.18, "asymmetry": 0.0, "Vzz_axis": "along c (towards a neighbouring Ag)", "isotope": "17O", "quadrupole_coupling_size_MHz": 3.83, "highest_NQR_line_MHz": 1.15}}}, "structure": {"cell": {"a": 3.504, "c": 12.408}, "sites": [["Ag", "2c", "1/3", "2/3", 0.25], ["Y", "2a", 0, 0, 0], ["O", "4f", "1/3", "2/3", 0.0841]], "relaxed_in": "r²SCAN", "starting_structure": "a calculated one from the Materials Project"}, "ground_state": {"method": "r²SCAN", "program": "dft", "energy_above_hull_meV_per_atom": 0, "magnetic_order": "none"}, "notes_on_the_results": {"notes": ["By Löwdin's projections, O's p orbital along the axis of Vzz holds 1.61 electrons, and the two across it 1.73 each on average. These counts move charge from anions to cations, so they compare only between sites with like neighbours, and to about 0.03 electron. In our tests an imbalance of under 0.2 electron followed the gradient poorly."]}, "run_times": {"this_property": ["r²SCAN single point with electric field gradients (8 atoms, 363 k-points): 6 s on 4 vCPUs (AMD EPYC).", "r²SCAN single point (8 atoms, 363 k-points): 5 s on 4 vCPUs (AMD EPYC).", "Together these used 44 vCPU-seconds."]}}